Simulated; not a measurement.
{"formula": "Cs2CdSn3Se8", "space_group": "P2_12_12_1", "property": "relaxed structure and ground state", "method": {"name": "PBE0", "program": "dft", "in_general": "The crystal is relaxed with density functional theory in a plane-wave PAW code, using PBE0, a hybrid functional with a quarter of exact exchange, with spin. DFT starts from a learned potential's guess (PET-MAD or PET-OMat) where that lies near the starting structure, and from the starting structure too where the guess goes far. A few collinear magnetic orders are tried wherever a moment survives, and the relaxation keeps the starting symmetry unless such an order lowers it. All this is at 0 K, for perfectly ordered crystals, without zero-point energy, spin–orbit coupling, a Hubbard U or long-range dispersion forces. Here r²SCAN relaxes each crystal first and searches its magnetic orders. PBE0 then relaxes it again on a coarser k-mesh, and its energy is corrected to the usual mesh by the change that r²SCAN shows between the two. In HSE06, where we tested it, that leaves an error of about 2 meV per atom in an insulator, and up to 20 in a metal. Where both functionals give a crystal no moments and a gap of over 0.15 eV, and r²SCAN shows that the coarser mesh displaces its structure, that is corrected in the same way.", "caveats": ["Here k is in the reciprocal axes of the conventional cell. PBE0 is meant for wide gaps. In our tests, those that it put under 5 eV were 0.5 eV too wide on average, though ZnO's and AgCl's were a little too narrow."]}, "structure": {"cell": {"a": 8.095, "b": 13.652, "c": 18.76}, "sites": [["Cs", "4a", 0.242, 0.2048, 0.1563], ["Cs", "4a", 0.2513, 0.8679, 0.0536], ["Cd", "4a", 0.022, 1.0013, 0.3488], ["Sn", "4a", 0.0149, 0.4768, 0.6521], ["Sn", "4a", 0.2329, 0.441, 0.9833], ["Sn", "4a", 0.2321, 0.4493, 0.3198], ["Se", "4a", -0.0001, 0.1011, 0.9518], ["Se", "4a", 0.0022, 0.0961, 0.7411], ["Se", "4a", 0.0239, 0.8846, 0.2346], ["Se", "4a", 0.0298, 0.8844, 0.4631], ["Se", "4a", 0.2311, 0.6251, 0.1548], ["Se", "4a", 0.2372, 0.622, 0.9465], ["Se", "4a", 0.2334, 0.8688, 0.851], ["Se", "4a", 0.2333, 0.6297, 0.3574]], "relaxed_in": "PBE0", "starting_structure": "a measured one from the Crystallography Open Database", "before_relaxation": {"space_group": "P2_12_12_1", "cell": {"a": 7.934, "b": 12.734, "c": 18.539}, "sites": [["Cs", "4a", 0.2448, 0.1832, 0.1571], ["Cs", "4a", 0.2498, 0.8736, 0.0512], ["Cd", "4a", 0.0209, 0.9972, 0.3468], ["Sn", "4a", 0.01, 0.4796, 0.6529], ["Sn", "4a", 0.2336, 0.427, 0.9847], ["Sn", "4a", 0.2373, 0.4468, 0.3217], ["Se", "4a", 0.0069, 0.115, 0.9499], ["Se", "4a", 0.0128, 0.1049, 0.7381], ["Se", "4a", 0.0255, 0.8781, 0.2302], ["Se", "4a", 0.0344, 0.8698, 0.4599], ["Se", "4a", 0.2333, 0.6292, 0.1587], ["Se", "4a", 0.2357, 0.6217, 0.9516], ["Se", "4a", 0.2375, 0.8613, 0.8516], ["Se", "4a", 0.241, 0.6423, 0.3559]]}}, "values": {"volume_Å3_per_atom": 37.02, "density_g_per_cm3": 4.38, "formation_energy_eV_per_atom": -0.777, "band_gap_eV": 3.0, "least_direct_gap_eV": 3.02, "magnetic_order": "none"}, "measured": ["Measured at an unlisted temperature: a = 7.934 Å, b = 12.734 Å and c = 18.539 Å (Morris et al., Chemistry of Materials, 2013; COD 4001813). The relaxed volume is 10.7% larger. In the measured cell, the relaxed fractional coordinates put every atom within 0.28 Å of its measured place. One Cs atom's nearest Cs in the measured crystal lies at 4.40 Å, and in the relaxed one those two lie 4.99 Å apart. Either the calculation or the measurement may be at fault, since published coordinates are often much less sure than the cell."], "notes_on_the_results": {"notes": ["Relaxed Cs₂CdSn₃Se₈: space group P2_12_12_1, 56 atoms in the primitive cell, 37.02 Å³ per atom, 4.38 g/cm³", "Neighbours: Cs1 has 9 Se at 3.79 to 4.53 Å and 2 Sn at 4.53 and 4.57 Å [2 more Se at 4.87 to 4.94 Å]. Cs2 has 9 Se at 3.80 to 4.23 Å. Cd has 4 Se (2 at 2.66 and 2 at 2.67 Å) [CdSe₄ tetrahedron, angles 99 to 115°]. Sn1, Sn2 and Sn3 have 4 Se at 2.47 to 2.59 Å [SnSe₄ tetrahedron, angles 96 to 118°]. Se1 and Se6 have 2 Sn at 2.55 to 2.59 Å (83 to 100° apart) and 3 Cs at 3.91 to 4.53 Å. Se2 and Se8 have 2 Sn at 2.54 to 2.59 Å (84 to 99° apart) and 2 Cs at 3.94 to 4.38 Å. Se3 and Se7 have 1 Sn at 2.47 to 2.49 Å, 1 Cd at 2.66 to 2.67 Å (Sn–Se–Cd 96 to 102°) and 2 Cs at 3.79 to 3.87 Å. Se4 has 1 Sn at 2.48 Å, 1 Cd at 2.67 Å (Sn–Se–Cd 97°) and 3 Cs (1 at 3.98, 1 at 4.18 and 1 at 4.25 Å). Se5 has 1 Sn at 2.48 Å, 1 Cd at 2.66 Å (Sn–Se–Cd 106°) and 1 Cs at 3.82 Å. The shortest Sn–Sn distance is 3.43 Å and Cd–Sn 3.84 Å.", "Formation energy: −0.777 eV per atom, from bcc Cs (space group Im-3m), hcp Cd (space group P6_3/mmc), grey Sn (space group Fd-3m) and trigonal Se (space group P3_121).", "Magnetism: no moments.", "r²SCAN had relaxed the crystal to 35.48 Å³ per atom.", "Band gap (PBE0): 3.00 eV, indirect, from a point near k = (0.4, 0.11, 0) to Γ. The least direct gap is 3.02 eV, at Γ. On this structure r²SCAN's gap is 1.84 eV, and its least direct gap is 1.85 eV. Here k is in the reciprocal axes of the conventional cell. PBE0 is meant for wide gaps. In our tests, those that it put under 5 eV were 0.5 eV too wide on average, though ZnO's and AgCl's were a little too narrow."]}, "run_times": {"this_calculation": ["The learned potential PET-MAD, first guess at the structure, which DFT may not use (56 atoms): 19 s on 4 vCPUs (AMD EPYC).", "r²SCAN single point, 3 runs (56 atoms): from 52 s (6 k-points, spin-polarised) to 4.0 min (24 k-points) on 16 vCPUs, summing to 6.0 min.", "r²SCAN single point, 2 runs (56 atoms, 2 k-points): 56 to 60 s each on 4 vCPUs (Intel Xeon).", "r²SCAN relaxation, 5 runs (56 atoms): from 60 s (6 k-points, 2 steps) to 4.1 min (24 k-points, 7 steps) on 16 vCPUs, summing to 11 min.", "PBE0 relaxation (56 atoms, 2 k-points, 9 steps): 4.3 min on 32 vCPUs (Intel Xeon).", "PBE0 single point (56 atoms, 2 k-points): 91 s on 32 vCPUs (AMD EPYC).", "r²SCAN single point with band energies, 2 runs (56 atoms, 6 k-points): 2.0 min (bands at 20 k-points) and 9.5 min (bands at 69 k-points) on 16 vCPUs.", "PBE0 single point with band energies (56 atoms, 4 k-points, bands at 1 k-point): 5.1 min on 32 vCPUs (Intel Xeon).", "Together these used 13 vCPU-hours."]}}